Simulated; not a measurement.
{"material": "amorphous Ba₀.₅Si₀.₅O₀.₉₁N₀.₃₉ on GaN", "family": "amorphous insulators on GaN and silicon carbide", "design": {"channel": "GaN", "host": "Si", "guest": "Ba", "share": 0.5, "nitrogen": 0.3}, "what": "one cell of amorphous Ba₀.₅Si₀.₅O₀.₉₁N₀.₃₉", "formula": "Ba23N18O42Si23", "method": "Quenched from the melt with the learned potential PET-MAD, which also gave the vibrations, and relaxed with its cell in r²SCAN (our DFT code). The gap with vibrations is from one snapshot, so its difference from the gap at rest is noisy. A gap is at Γ. It passes over one filled level for every 20 anions, and up to as many empty ones that are spread over fewer than ten atoms. The optical permittivity is from r²SCAN in VASP.", "check_against_measurements": {"summary": "Barriers for holes were compared with 18 photoemission values from three groups, mostly of simple oxides on GaN. A change of insulator within one group's values was 0.63 eV off, against 1.03 eV for predicting no change, but among the metal oxides alone it was hardly better than predicting no change. Barriers for electrons failed the same check (1.6 eV off, no better than no change), and oxynitrides, the interface's own dipole and the other properties are unchecked.", "properties": {"barrier for holes": {"bar": "missed, with an error in a change of 0.63 eV, where 0.5 was allowed and predicting no change gives 1.03", "least_change_taken_as_resolved": "0.65 eV"}}, "failed": {"barrier for electrons": "an error in a change of 1.63 eV, against a bar of 0.50 and 1.60 for predicting no change"}}, "known_limit": "Against 12 measured cases on GaN and SiC, ten of this method's conduction edges were within about 0.8 eV, as often high as low. MgO's was about 3 eV too low, and that of an oxide of Al and Ti 1.5 eV too high. So a change in the barrier for electrons between insulators was no better than predicting none.", "caveats": ["By our own rule, a cell is partly crystallised if its cations' strongest Bragg peak is over half a perfect crystal's. Glassy ones have 0.15 to 0.4 of it, and some lie between.", "The hybrid's gaps of these glasses can miss those of real films by about 2 eV either way. Silica's is 9.9 eV against a measured 8.9 (Afanas'ev and Stesmans, 2000), and MgO's barriers on GaN are 2.3 eV for holes and 0.1 for electrons, against a measured 1.2 and 2.8 (Supardan and colleagues, 2019)."], "quench_ps": 13.8, "partly_crystallised": false, "density_g_cm3": 4.247, "optical_permittivity_zz": 3.287, "gap_ev": {"r2scan": 2.648, "hse06": 3.45, "dielectric_dependent_pbe0": 4.601, "dielectric_dependent_pbe0_with_vibrations": 4.472}, "cations": {"Ba": {"anions_around": 5.913, "median_bond_angstrom": 2.767}, "Si": {"anions_around": 3.913, "median_bond_angstrom": 1.676}}, "largest_force_left_ev_angstrom": 0.03, "structure_from_learned_potential": {"lattice_angstrom": [[12.282, 0.0, 0.0], [0.0, 12.282, 0.0], [0.0, 0.0, 12.282]], "sites_fractional": [["Si", 0.3471, 0.4276, 0.1999], ["Si", 0.4297, 0.2068, 0.1731], ["Ba", 0.0504, 0.3055, 0.8133], ["Si", 0.1964, 0.1027, 0.9001], ["N", 0.4527, 0.1169, 0.6532], ["Si", 0.4022, 0.2056, 0.7455], ["Si", 0.4669, 0.3545, 0.8976], ["Ba", 0.3469, 0.8663, 0.413], ["N", 0.5591, 0.9326, 0.0945], ["O", 0.0067, 0.5207, 0.8172], ["O", 0.3637, 0.2063, 0.0604], ["Si", 0.6243, 0.0482, 0.1572], ["N", 0.1569, 0.2117, 0.9835], ["Si", 0.5006, 0.6024, 0.8775], ["N", 0.8607, 0.9947, 0.8006], ["O", 0.7437, 0.8082, 0.8042], ["O", 0.7263, 0.2451, 0.3057], ["O", 0.0206, 0.6843, 0.0281], ["O", 0.4342, 0.5172, 0.1405], ["Ba", 0.7355, 0.2857, 0.0641], ["Si", 0.1065, 0.7158, 0.3417], ["Ba", 0.7248, 0.2016, 0.729], ["N", 0.5077, 0.2421, 0.8343], ["N", 0.1243, 0.7525, 0.2103], ["O", 0.9467, 0.1711, 0.6825], ["Si", 0.5215, 0.9933, 0.6532], ["Ba", 0.2169, 0.5813, 0.984], ["Ba", 0.771, 0.0236, 0.4388], ["O", 0.587, 0.6578, 0.791], ["Ba", 0.5597, 0.5628, 0.3356], ["Ba", 0.4962, 0.1633, 0.4536], ["N", 0.6181, 0.9926, 0.287], ["N", 0.1931, 0.7372, 0.4419], ["N", 0.2299, 0.9813, 0.9563], ["N", 0.9842, 0.6553, 0.3687], ["O", 0.4871, 0.6209, 0.5366], ["Ba", 0.0902, 0.4048, 0.2684], ["O", 0.7378, 0.0769, 0.0993], ["O", 0.8899, 0.7459, 0.189], ["Si", 0.0128, 0.7689, 0.1298], ["Ba", 0.3658, 0.709, 0.6902], ["O", 0.9073, 0.3041, 0.1913], ["O", 0.2718, 0.0801, 0.4473], ["O", 0.7436, 0.6509, 0.6472], ["Ba", 0.2379, 0.5172, 0.5077], ["Ba", 0.2498, 0.0143, 0.6509], ["O", 0.0903, 0.3876, 0.469], ["Ba", 0.061, 0.8585, 0.8803], ["O", 0.57, 0.5854, 0.9901], ["N", 0.2891, 0.1459, 0.8039], ["Ba", 0.9806, 0.7907, 0.5655], ["O", 0.8693, 0.3176, 0.4138], ["O", 0.4371, 0.3273, 0.2271], ["O", 0.3951, 0.6764, 0.899], ["O", 0.2236, 0.9879, 0.2579], ["Si", 0.7285, 0.3064, 0.4349], ["Ba", 0.6541, 0.772, 0.5026], ["O", 0.4265, 0.9026, 0.6924], ["Si", 0.7553, 0.9278, 0.7324], ["O", 0.9205, 0.1304, 0.3223], ["N", 0.2179, 0.4956, 0.75], ["Si", 0.2625, 0.2915, 0.0181], ["Si", 0.9714, 0.0533, 0.738], ["Si", 0.2522, 0.1012, 0.318], ["O", 0.1466, 0.6934, 0.7972], ["Si", 0.7251, 0.6774, 0.7752], ["Ba", 0.2931, 0.8683, 0.1104], ["N", 0.6326, 0.9928, 0.739], ["Si", 0.3248, 0.4232, 0.7831], ["O", 0.4989, 0.7875, 0.2761], ["O", 0.7565, 0.6507, 0.333], ["O", 0.7908, 0.8947, 0.6099], ["Ba", 0.4586, 0.0208, 0.9057], ["O", 0.6527, 0.4754, 0.1533], ["Ba", 0.0538, 0.1957, 0.4894], ["Ba", 0.0517, 0.0877, 0.1424], ["O", 0.5507, 0.1608, 0.145], ["Ba", 0.6019, 0.4767, 0.6349], ["N", 0.6863, 0.2235, 0.53], ["Ba", 0.8332, 0.5684, 0.0718], ["O", 0.3765, 0.1303, 0.2664], ["N", 0.4605, 0.4784, 0.8176], ["O", 0.8525, 0.8316, 0.3931], ["Si", 0.5595, 0.8873, 0.224], ["O", 0.3578, 0.3283, 0.6906], ["O", 0.9937, 0.8913, 0.0791], ["Si", 0.868, 0.7203, 0.3236], ["O", 0.8362, 0.4233, 0.7167], ["O", 0.5475, 0.963, 0.5249], ["O", 0.0706, 0.0808, 0.8321], ["N", 0.3249, 0.3632, 0.912], ["Si", 0.8623, 0.2444, 0.2979], ["O", 0.6822, 0.429, 0.4382], ["N", 0.2464, 0.3891, 0.1161], ["Ba", 0.9041, 0.5008, 0.522], ["O", 0.1646, 0.195, 0.2942], ["O", 0.037, 0.9738, 0.6532], ["Ba", 0.7872, 0.9, 0.9997], ["O", 0.3055, 0.4806, 0.3102], ["O", 0.8691, 0.4033, 0.9302], ["N", 0.7968, 0.6011, 0.8614], ["Si", 0.8683, 0.489, 0.8265], ["O", 0.5376, 0.3762, 0.0086], ["Si", 0.5491, 0.4897, 0.0783], ["Si", 0.1056, 0.5795, 0.7437], ["O", 0.0617, 0.5968, 0.6223]]}, "structure_after_r2scan": {"lattice_angstrom": [[11.511, 0.108, 0.24], [0.108, 12.581, -0.109], [0.24, -0.109, 12.773]], "sites_fractional": [["Si", 0.3387, 0.4343, 0.1903], ["Si", 0.4324, 0.2186, 0.1686], ["Ba", 0.0633, 0.2952, 0.8066], ["Si", 0.1925, 0.1035, 0.9101], ["N", 0.4567, 0.1209, 0.6532], ["Si", 0.4051, 0.2024, 0.7514], ["Si", 0.4715, 0.3514, 0.8988], ["Ba", 0.3432, 0.8799, 0.4212], ["N", 0.5723, 0.9416, 0.1004], ["O", 0.0183, 0.5069, 0.8185], ["O", 0.3634, 0.2156, 0.0608], ["Si", 0.6383, 0.0571, 0.1591], ["N", 0.1465, 0.2145, 0.9862], ["Si", 0.5037, 0.5946, 0.8742], ["N", 0.84, 0.0012, 0.8063], ["O", 0.7504, 0.8039, 0.7991], ["O", 0.7082, 0.2472, 0.3079], ["O", 0.0245, 0.687, 0.0397], ["O", 0.4244, 0.5241, 0.1284], ["Ba", 0.7473, 0.2828, 0.0488], ["Si", 0.1093, 0.7132, 0.3425], ["Ba", 0.7196, 0.1884, 0.7176], ["N", 0.5136, 0.2375, 0.8388], ["N", 0.1251, 0.7583, 0.2195], ["O", 0.9751, 0.142, 0.6806], ["Si", 0.5116, 0.9923, 0.6445], ["Ba", 0.2081, 0.5722, 0.9805], ["Ba", 0.7802, 0.0114, 0.4402], ["O", 0.5867, 0.655, 0.7862], ["Ba", 0.5517, 0.5574, 0.333], ["Ba", 0.5024, 0.1608, 0.4504], ["N", 0.6228, 0.0091, 0.2859], ["N", 0.1929, 0.7392, 0.4413], ["N", 0.2376, 0.9908, 0.9689], ["N", 0.9898, 0.6376, 0.3655], ["O", 0.4824, 0.6171, 0.5399], ["Ba", 0.0725, 0.4107, 0.2756], ["O", 0.7622, 0.079, 0.1017], ["O", 0.8818, 0.7352, 0.2022], ["Si", 0.0093, 0.7684, 0.1417], ["Ba", 0.3621, 0.715, 0.697], ["O", 0.9048, 0.286, 0.1812], ["O", 0.2689, 0.0951, 0.4413], ["O", 0.7568, 0.6523, 0.6442], ["Ba", 0.2432, 0.5272, 0.5017], ["Ba", 0.2308, 0.0422, 0.6424], ["O", 0.089, 0.3918, 0.4727], ["Ba", 0.0817, 0.8557, 0.8935], ["O", 0.577, 0.5812, 0.9817], ["N", 0.2839, 0.1461, 0.8091], ["Ba", 0.985, 0.7798, 0.5783], ["O", 0.8689, 0.3288, 0.3876], ["O", 0.4399, 0.3401, 0.212], ["O", 0.3888, 0.6657, 0.8976], ["O", 0.2339, 0.9957, 0.2613], ["Si", 0.7255, 0.3077, 0.43], ["Ba", 0.6493, 0.769, 0.5134], ["O", 0.3994, 0.9075, 0.6477], ["Si", 0.7471, 0.9227, 0.7344], ["O", 0.9102, 0.1298, 0.321], ["N", 0.2358, 0.5026, 0.7385], ["Si", 0.2536, 0.296, 0.0191], ["Si", 0.9722, 0.0374, 0.7558], ["Si", 0.2517, 0.1108, 0.3159], ["O", 0.1405, 0.6894, 0.7945], ["Si", 0.7332, 0.6763, 0.7689], ["Ba", 0.2962, 0.8675, 0.1196], ["N", 0.6089, 0.9715, 0.7397], ["Si", 0.3323, 0.4218, 0.7841], ["O", 0.4974, 0.8079, 0.2755], ["O", 0.7474, 0.6431, 0.353], ["O", 0.7966, 0.8988, 0.6156], ["Ba", 0.465, 0.0357, 0.9209], ["O", 0.6556, 0.4819, 0.1449], ["Ba", 0.0378, 0.209, 0.482], ["Ba", 0.0433, 0.0884, 0.1443], ["O", 0.5598, 0.1661, 0.1359], ["Ba", 0.6054, 0.477, 0.6329], ["N", 0.7092, 0.2241, 0.5261], ["Ba", 0.8296, 0.5794, 0.0524], ["O", 0.3809, 0.15, 0.2651], ["N", 0.4734, 0.4693, 0.8206], ["O", 0.855, 0.8167, 0.4024], ["Si", 0.5648, 0.9041, 0.2268], ["O", 0.3639, 0.3218, 0.6996], ["O", 0.9881, 0.8857, 0.0909], ["Si", 0.8666, 0.7071, 0.3324], ["O", 0.8406, 0.4165, 0.7164], ["O", 0.5616, 0.9739, 0.5218], ["O", 0.0586, 0.0754, 0.8545], ["N", 0.3181, 0.3651, 0.9109], ["Si", 0.8518, 0.2397, 0.2879], ["O", 0.6586, 0.4208, 0.4393], ["N", 0.2329, 0.3935, 0.1132], ["Ba", 0.9013, 0.4992, 0.5229], ["O", 0.1534, 0.198, 0.293], ["O", 0.0472, 0.9373, 0.7009], ["Ba", 0.7876, 0.9024, 0.9941], ["O", 0.2966, 0.4863, 0.3003], ["O", 0.8646, 0.4043, 0.9235], ["N", 0.8044, 0.6003, 0.8504], ["Si", 0.8709, 0.483, 0.8215], ["O", 0.5404, 0.3782, 0.0056], ["Si", 0.5497, 0.4921, 0.0704], ["Si", 0.1101, 0.5752, 0.7424], ["O", 0.06, 0.5902, 0.628]]}, "run_times": ["r²SCAN and HSE06 on the channel's crystal in our DFT code (4 atoms): 11 s on 16 vCPUs (Intel Xeon).", "melt, quench and vibrations of the glass with PET-MAD, 6 runs (106 atoms): 1,385 to 3,229 s each on 4 vCPUs (AMD EPYC).", "r²SCAN relaxation of the glass in our DFT code, 6 runs (106 atoms): 130 to 795 s each on 16 vCPUs (AMD EPYC, Intel Xeon).", "levels of the glass in our DFT code, once with HSE06 and twice with dielectric-dependent PBE0, 6 runs (106 atoms): 310 to 384 s each on 16 vCPUs (Intel Xeon).", "melt and quench of the insulator on the channel with PET-MAD, 10 runs (291 atoms): 984 to 1,784 s each on 16 vCPUs (AMD EPYC, Intel Xeon).", "r²SCAN relaxation of the stack in our DFT code, 10 runs (381 atoms): 373 to 1,045 s each on 16 vCPUs (AMD EPYC, Intel Xeon)."]}